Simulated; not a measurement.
{"formula": "Ho3ONSe2", "space_group": "C2/m", "property": "refractive index and optical absorption", "method": {"name": "r²SCAN by independent particles, moved to HSE06's gap, without excitons, local fields, phonons or spin–orbit coupling", "program": "our DFT code", "known_error": "We have no test with 4f electrons held in the core, and in our tests on 54 other crystals with direct gaps over 1.2 eV, it missed the refractive index measured below the gap by 3% on average."}, "notes": ["The 4f electrons of Ho are held in the core, so every transition from or to them is missing, and the real crystal can absorb light below these onsets.", "The onsets share the error of HSE06's gap. In our tests on six semiconductors with 4f electrons in the core, HSE06's gap was narrower than the measured one, mostly an edge of absorption, by 0.35 eV on average and by up to 0.6.", "Coordinates of k are in the reciprocal axes of the conventional cell.", "The remaining notes are on the crystal's structure and ground state.", "Ho is calculated as trivalent, with its 4f electrons held in the core, so their moment and levels are left out. Its PAW file is pslibrary's, regenerated with an added f projector that was set by agreement with VASP.", "The gap in r²SCAN is usually too narrow, but the 4f levels that are left out, above all Pr's and Tb's, can really lie inside a wide gap, and make the real one narrower still."], "structure": {"cell": {"a": 15.401, "b": 3.865, "c": 9.653, "beta": 98.37}, "sites": [["Ho", "4i", 0.0486, 0, 0.2571], ["Ho", "4i", 0.1932, 0, 0.6754], ["Ho", "4i", 0.3935, 0, 0.0567], ["O", "4i", 0.4619, 0, 0.8631], ["N", "4i", 0.0942, 0, 0.8105], ["Se", "4i", 0.2148, 0, 0.1494], ["Se", "4i", 0.3697, 0, 0.5299]], "relaxed_in": "r²SCAN", "starting_structure": "a calculated one, made by putting other elements into a structure from the Materials Project or the Crystallography Open Database and relaxing it with the learned potential PET-OMat"}, "values": {"refractive_index_at_long_wavelengths": 2.43, "electronic_permittivity": 5.89, "refractive_index_at_589_nm": 2.56, "refractive_index_at_589_nm_by_polarisation": {"at 39° from a": 2.5, "at 47° from c": 2.57, "along b": 2.59}, "birefringence_at_long_wavelengths": 0.066, "birefringence_at_589_nm": 0.092, "abbe_number": 14, "onset_of_direct_absorption_at_1_per_μm_eV": 3.3, "onset_above_band_gap_eV": 0.31, "onset_of_direct_absorption_at_10_per_μm_eV": 3.67, "direct_absorption_at_589_nm_per_μm": 0, "efficiency_of_an_ideal_solar_cell_0.5_μm_thick_by_direct_absorption_percent": 2.4}, "ground_state": {"method": "r²SCAN", "program": "our DFT code", "energy_above_hull_meV_per_atom": 2, "magnetic_order_without_4f_moments": "none"}, "notes_on_the_results": {"notes": ["Every transition is moved up by 0.46 eV, which makes the least direct gap 2.99 eV, as in HSE06. That is also its band gap.", "The transition across r²SCAN's least direct gap, at the zone-boundary point k = (1, 0, 0), is forbidden or nearly so: its Kane energy 2|p|²/m is under 0.01 eV. The first transition at that point whose mean Kane energy is 1 eV or more lies 0.47 eV higher.", "Direct absorption that is under 1 per μm, but can still matter in a thick piece, begins at the least direct gap of 2.99 eV.", "Some polarisation reaches 1 per μm at 3.27 eV, and at 3.50 eV all of them do, a spread of 0.22 eV. The first polarisation lies nearly perpendicular to the ab plane and the last at 15° from a, 82° apart.", "Up to 10 eV, the mean ε₂, smoothed by 0.1 eV, has a peak of 8.5 at 6.8 eV.", "Sunlight (AM1.5G) offers 1.9 mA/cm² above the band gap of 2.99 eV, of which a film 500 nm thick on a mirror, with no reflection at its front, absorbs 1.0. With only the radiative loss of a perfect absorber with that gap, a film's efficiency would be 2.4%."]}, "run_times": {"this_property": ["Our DFT code, HSE06 single point with band energies (14 atoms, 36 k-points, bands at 4 k-points): 2.7 min on 16 vCPUs (Intel Xeon 6975P-C).", "Our DFT code, r²SCAN single point with independent-particle optics (14 atoms, 60 k-points, 161 bands, k·p interpolation between the k-points): 2.9 min on 4 vCPUs (Intel Xeon).", "Our DFT code, r²SCAN single point with independent-particle optics (14 atoms, 60 k-points, 1 k-point for the optics, 56 empty bands): 45 s on 4 vCPUs (Intel Xeon).", "Together these used 58 vCPU-minutes."]}}